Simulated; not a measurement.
{"material": "amorphous Ga₂O₃", "defect": "Ga vacancy", "method": "These results are calculated by density functional theory, in the hybrid HSE06 unless a key names another functional. The film is modelled by 6 periodic cells, with no surface, which were chosen from 8 for a low energy and a wide gap. First the learned potential PET-MAD-S 1.6 quenched them from the melt at about 50 K/ps, with springs to keep hot anions from pairing. r²SCAN then aged each by keeping whichever of over 100 local disturbances lowered it, and r²SCAN+rVV10 relaxed it to zero stress. Plain r²SCAN then relaxed its atoms once more. Each site is a random Ga atom of a cell. The film only relaxes about the defect, and isn't melted or annealed with it. The search can move the defect by a bond or more, and to another place at each charge. Our plane-wave PAW DFT code relaxed each charge at fixed volume and spin, first in r²SCAN (500 eV) from distorted starts and from the neighbouring charges' structures, and then in HSE06 (450 eV) from the best of those, at the k-point (¼, ¼, ¼), with Γ too for the band edges. Spin–orbit coupling and zero-point motion are left out. Charged cells have Kumagai and Oba's correction, and vertical levels that of Gake et al., both in our own code, with the film's dielectric constants from perturbation theory in r²SCAN, at Γ in one to three of its cells.", "known_error": "In our tests, mostly on vacancies, H and main-group guests in oxides and nitrides, a site's thermodynamic level in HSE06 moved by 0.05 eV in VASP at the same structures (root mean square), by 0.2 in a cell four times as large, and by 0.2 with 60% more starts, which moved a mean of six sites by 0.1. Most hardly moved, and a few by 1 eV or more. Those starts moved HSE06's vertical levels by 0.4 eV, and formation energies in both HSE06 and r²SCAN by 0.2, apart from two sites in Si₃N₄. Where we compared them, HSE06's gaps of such cells lay from about 1.5 eV under measured ones (SiO₂ and AlN) to about 1 over (Nb₂O₅), so whether a level near an edge is in a real film's gap isn't settled.", "check_against_measurements": "In HSE06, eleven vertical levels in amorphous oxides were 0.9 eV from measured absorption, photoemission and detrapping energies (root mean square), which misses our bar of 0.6, though an absorption also has the attraction that these leave out. The error in a change was 1.2 eV, against 2.1 for predicting none. HSE06's thermodynamic levels in two silicate glasses failed against redox potentials in melts: under 80% of pairs were in order, and changes were worse than predicting none. A melt compensates each charge and these cells don't, and the errors follow the defect's charge, by about 1 eV for each unit.", "definitions": "A level is the Fermi level at which two relaxed charges are equal in energy, whatever barrier lies between them. A vertical level keeps the atoms of its first charge, and has no attraction between electron and hole. Each method's edges are its own highest filled and lowest empty levels of the same cell with nothing added. They can be tail states, and they and the film's own traps can lie on the miscoordinated atoms that a fast quench leaves. U is the level at which a charge gains an electron less that at which it loses one. It is given only at sites where every carrier is on or beside the defect, so its mean needn't be the difference of the mean levels. A carrier counts as spread if under about half of it lies in a sphere of 15 atoms' volume. So small a cell can't hold a shallow, hydrogen-like state. A state with no unpaired electron is spin-restricted. Each method has its own state of each charge, which is the lowest that it found, except that one with a spread carrier has to be 0.7 eV lower to count, and one with a carrier trapped elsewhere 0.5 eV. Charges that weren't tried can be lower, as the film itself can trap further carriers. A bond is any contact within 0.45 Å of the covalent radii's sum that no third atom bridges at over 80°. Formation energies have the Fermi level at the method's own valence edge, and exchange atoms with α-Ga. They leave out what the glass itself gained, where undoing the defect shows a gain. An atom's spin or share is that in its Voronoi cell.", "charges_tried": ["−1", "−2", "−3"], "site": "1 of 6", "place_angstrom": [6.22, 7.37, 7.66], "bonds_of_the_Ga_that_was_there_in_r2scan": "O at 1.96, O at 1.96, O at 1.99, O at 1.99, O at 2.02, O at 2.06 Å", "the_host_cells_atoms_by_number_of_bonds_in_r2scan": {"Ga": {"4": 16, "5": 20, "6": 6}, "O": {"2": 1, "3": 50, "4": 12}}, "structure_before_relaxing_made_from_the_r2scan_host": {"lattice_angstrom": [[11.111, 0.098, 0.059], [0.102, 10.433, 0.263], [0.052, 0.265, 10.515]], "positions_angstrom": {"Ga1": [1.2, 8.9, 10.68], "Ga2": [6.72, 6.31, 1.29], "Ga3": [4.69, 10.46, 4.02], "Ga4": [2.4, 1.36, 5.32], "Ga5": [0.75, 6.71, 3.29], "Ga6": [3.93, 7.1, 3.35], "Ga7": [7.64, 6.76, 4.57], "Ga8": [7.87, 10.58, 6.47], "Ga9": [4.87, 10.24, 7.3], "Ga10": [8.64, 5.41, 9.49], "Ga11": [9.61, 8.95, 4.11], "Ga12": [8.02, 1.93, 9.23], "Ga13": [0.39, 2.63, 6.72], "Ga14": [7.77, 4.08, 3.4], "Ga15": [0.97, 6.97, 7.98], "Ga16": [3.79, 9.96, 0.9], "Ga17": [10.51, 0.43, 1.22], "Ga18": [8.23, 3.24, 6.55], "Ga19": [3.12, 8.26, 6.11], "Ga20": [4.16, 3.68, 3.56], "Ga21": [2.59, 4.76, 1.36], "Ga22": [4.3, 7.14, -0.04], "Ga23": [2.93, 4.66, 9.01], "Ga24": [0.08, 9.61, 6.34], "Ga25": [8.02, 1.29, 3.11], "Ga26": [6.53, 9.09, 2.54], "Ga27": [5.93, 2.19, 5.08], "Ga28": [11.17, 5.56, 0.23], "Ga29": [2.01, 1.66, 2.13], "Ga30": [10.14, 5.52, 5.84], "Ga31": [9.03, 7.78, 7.33], "Ga32": [10.0, 10.26, 9.36], "Ga33": [2.04, 0.91, 8.44], "Ga34": [4.84, 1.81, 9.4], "Ga35": [6.63, 9.51, 9.96], "Ga36": [2.34, 5.07, 5.67], "Ga37": [6.11, 4.3, 9.17], "Ga38": [0.19, 2.93, 9.98], "Ga39": [1.76, 9.59, 3.54], "Ga40": [5.45, 4.99, 6.27], "Ga41": [9.3, 7.79, 1.32], "O42": [0.67, 5.65, 4.84], "O43": [8.42, 4.74, 5.06], "O44": [9.87, 1.63, 9.94], "O45": [1.35, 1.06, 3.73], "O46": [4.57, 8.45, 7.22], "O47": [9.44, 6.3, 0.33], "O48": [6.98, 5.29, 10.53], "O49": [6.32, 3.35, 6.48], "O50": [10.19, 9.11, 7.94], "O51": [9.38, 10.47, 2.79], "O52": [3.31, 0.21, 2.27], "O53": [7.96, 6.62, 8.27], "O54": [5.05, 6.97, 1.65], "O55": [0.92, 10.22, 9.39], "O56": [5.86, 0.36, 5.68], "O57": [6.41, 2.52, 10.02], "O58": [6.35, 0.44, 2.95], "O59": [6.27, 6.57, 5.77], "O60": [1.62, 4.32, 10.32], "O61": [8.36, 1.51, 7.41], "O62": [7.78, 8.47, 3.81], "O63": [10.22, 7.58, 2.89], "O64": [8.16, 10.44, 9.82], "O65": [10.25, 4.5, 9.85], "O66": [0.38, 8.89, 4.62], "O67": [3.64, 5.74, 10.38], "O68": [8.52, 2.85, 2.34], "O69": [0.92, 5.52, 1.83], "O70": [4.03, 4.3, 5.38], "O71": [4.33, 3.49, 8.84], "O72": [3.28, 6.74, 5.17], "O73": [3.1, 8.75, 10.64], "O74": [2.18, 5.53, 7.55], "O75": [7.44, 8.9, 7.27], "O76": [5.54, 0.32, 8.58], "O77": [3.28, 0.93, 7.07], "O78": [2.23, 7.81, 2.95], "O79": [1.09, 9.78, 1.73], "O80": [7.93, 3.86, 8.5], "O81": [5.6, 9.77, 0.94], "O82": [10.49, 6.39, 7.51], "O83": [9.42, 10.05, 5.62], "O84": [0.97, 7.19, 9.83], "O85": [3.13, 3.08, 2.04], "O86": [3.21, 1.14, 9.99], "O87": [0.48, 1.89, 1.13], "O88": [9.24, 7.21, 5.5], "O89": [3.11, 9.82, 5.07], "O90": [5.81, 7.92, 9.49], "O91": [5.99, 3.47, 3.66], "O92": [4.11, 1.82, 4.41], "O93": [7.49, 8.07, 1.14], "O94": [7.46, 5.83, 2.9], "O95": [3.5, 5.32, 2.93], "O96": [1.15, 2.55, 8.43], "O97": [0.75, 0.82, 6.42], "O98": [10.28, 9.09, 0.47], "O99": [5.37, 5.64, 8.01], "O100": [1.76, 3.19, 5.65], "O101": [7.83, 1.84, 4.92], "O102": [1.56, 8.43, 7.06], "O103": [5.03, 8.63, 3.61], "O104": [10.06, 3.75, 6.6]}}, "gap_in_hse06_ev": 3.86, "gap_in_r2scan_ev": 2.68, "levels": [{"charges": "−1/−2", "above_valence_edge_in_hse06_ev": 2.44, "below_conduction_edge_in_hse06_ev": 1.43, "above_valence_edge_in_r2scan_ev": 1.29}, {"charges": "−2/−3", "above_valence_edge_in_hse06_ev": 1.86, "below_conduction_edge_in_hse06_ev": 2.0, "above_valence_edge_in_r2scan_ev": 1.31}, {"charges": "−1/−3", "above_valence_edge_in_hse06_ev": 2.15, "below_conduction_edge_in_hse06_ev": 1.71, "above_valence_edge_in_r2scan_ev": 1.3}], "vertical_levels": [{"from_charge": "−2", "to_charge": "−3", "above_valence_edge_in_hse06_ev": 3.35, "below_conduction_edge_in_hse06_ev": 0.52}], "u_by_charge_in_hse06_ev": {"−2": -0.57}, "states_in_hse06": [{"charge": "−1", "unpaired_electrons": 0, "carriers": "on or beside the defect", "lowest_of_the_charges_tried_at_fermi_levels": "below 2.15 eV", "formation_energy_in_r2scan_ev": 9.63, "correction_included_in_hse06_ev": 0.38, "new_bonds_between_anions": ["O53–O82 at 1.44 Å"], "other_minima": [{"uncorrected_energy_over_this_in_hse06_ev": 0.61, "unpaired_electrons": 0}, {"uncorrected_energy_over_this_in_hse06_ev": 1.04, "unpaired_electrons": 2}], "unpaired_electrons_tried_in_either_method": [0, 2], "starts": {"HSE06": 3, "r²SCAN": 23}, "largest_force_ev_per_angstrom": 0.018, "relaxed_positions_of_atoms_that_moved_over_0.15_angstrom": {"Ga2": [6.68, 6.51, 0.92], "Ga6": [4.22, 6.99, 3.55], "Ga7": [7.61, 6.65, 4.23], "Ga10": [8.75, 5.26, 9.61], "Ga14": [7.69, 4.13, 3.04], "Ga30": [10.0, 5.47, 5.58], "Ga31": [8.72, 8.1, 7.13], "Ga35": [6.61, 9.47, 9.62], "Ga37": [6.18, 4.36, 8.93], "Ga40": [5.46, 5.16, 6.08], "O43": [8.45, 4.87, 4.63], "O46": [4.13, 8.62, 7.57], "O48": [7.06, 5.31, 10.34], "O49": [6.4, 3.44, 6.31], "O53": [9.15, 6.47, 8.13], "O57": [6.41, 2.6, 9.87], "O59": [5.86, 6.29, 4.68], "O65": [10.3, 4.4, 10.02], "O66": [0.28, 9.05, 4.6], "O68": [8.48, 2.78, 2.19], "O72": [3.3, 6.7, 5.34], "O75": [7.3, 9.12, 7.6], "O76": [5.53, 0.43, 8.47], "O78": [2.34, 7.79, 3.16], "O80": [8.09, 3.83, 8.46], "O81": [5.64, 9.78, 0.77], "O82": [10.42, 6.09, 7.58], "O83": [9.22, 9.75, 5.78], "O88": [9.02, 7.1, 5.59], "O90": [5.96, 7.75, 9.76], "O91": [6.01, 3.41, 3.52], "O94": [7.58, 5.85, 2.45], "O99": [5.75, 5.67, 7.75], "O102": [1.34, 8.3, 6.92], "O104": [9.97, 3.7, 6.34]}}, {"charge": "−2", "unpaired_electrons": 1, "carriers": "on or beside the defect", "formation_energy_in_r2scan_ev": 10.92, "correction_included_in_hse06_ev": 0.83, "Ga_atoms_that_moved_over_1.2_angstrom_and_may_have_moved_the_defect": 1, "atoms_with_most_spin": [{"atom": "O90", "spin": 0.53, "from_where_the_vacancy_was_made_angstrom": 1.8, "bonds": "Ga at 1.82, Ga at 1.84 Å"}, {"atom": "O46", "spin": 0.38, "from_where_the_vacancy_was_made_angstrom": 2.5, "bonds": "Ga at 1.81, Ga at 1.85 Å"}], "other_minima": [{"uncorrected_energy_over_this_in_hse06_ev": 0.31, "unpaired_electrons": 1, "carriers": "some trapped elsewhere in the film"}], "unpaired_electrons_tried_in_either_method": [1], "starts": {"HSE06": 3, "r²SCAN": 17}, "largest_force_ev_per_angstrom": 0.033, "relaxed_positions_of_atoms_that_moved_over_0.15_angstrom": {"Ga6": [4.02, 7.1, 3.66], "Ga7": [7.46, 6.91, 4.44], "Ga8": [7.9, 10.66, 6.31], "Ga9": [4.9, 10.46, 7.38], "Ga11": [9.58, 9.04, 3.95], "Ga12": [7.55, 1.35, 8.94], "Ga16": [3.66, 9.88, 1.01], "Ga18": [8.18, 3.44, 6.67], "Ga19": [3.1, 8.32, 6.3], "Ga23": [3.22, 4.71, 9.0], "Ga25": [7.94, 1.28, 2.95], "Ga26": [6.4, 9.09, 2.22], "Ga32": [10.17, 10.19, 9.36], "Ga34": [5.03, 1.61, 9.93], "Ga35": [7.23, 8.72, 9.14], "O43": [8.46, 4.58, 5.08], "O44": [10.08, 1.43, 10.02], "O46": [4.21, 8.82, 7.69], "O47": [9.49, 6.04, 0.61], "O53": [8.28, 7.19, 8.85], "O54": [5.23, 7.2, 1.56], "O55": [1.04, 10.06, 9.32], "O57": [6.72, 2.51, 10.05], "O58": [6.3, 0.42, 2.8], "O59": [5.89, 6.38, 5.13], "O62": [7.75, 8.52, 3.57], "O64": [8.27, 10.15, 9.7], "O71": [4.42, 3.36, 9.54], "O72": [3.26, 6.76, 5.4], "O73": [3.03, 8.63, 10.83], "O74": [2.08, 5.42, 7.62], "O75": [7.49, 9.08, 7.26], "O76": [5.78, 0.73, 8.45], "O78": [2.31, 7.81, 3.13], "O80": [7.78, 4.41, 8.26], "O81": [5.46, 10.03, 0.76], "O85": [3.09, 3.18, 2.16], "O88": [8.97, 7.11, 5.51], "O90": [5.53, 8.02, 9.17], "O93": [7.53, 8.01, 0.95], "O95": [3.74, 5.44, 2.87], "O98": [10.35, 8.92, 0.42], "O99": [4.92, 5.27, 8.03], "O101": [7.75, 1.7, 4.78], "O102": [1.43, 8.32, 7.01]}}, {"charge": "−3", "unpaired_electrons": 0, "lowest_of_the_charges_tried_at_fermi_levels": "above 2.15 eV", "formation_energy_in_r2scan_ev": 12.23, "correction_included_in_hse06_ev": 1.73, "Ga_atoms_that_moved_over_1.2_angstrom_and_may_have_moved_the_defect": 1, "unpaired_electrons_tried_in_either_method": [0], "starts": {"HSE06": 2, "r²SCAN": 10}, "largest_force_ev_per_angstrom": 0.015, "relaxed_positions_of_atoms_that_moved_over_0.15_angstrom": {"Ga6": [4.01, 7.08, 3.48], "Ga7": [7.48, 6.94, 4.45], "Ga8": [7.9, 10.63, 6.29], "Ga11": [9.61, 9.06, 3.99], "Ga12": [7.52, 1.26, 8.93], "Ga16": [3.69, 9.87, 1.0], "Ga18": [8.19, 3.41, 6.67], "Ga23": [3.25, 4.7, 8.98], "Ga26": [6.49, 9.21, 2.33], "Ga32": [10.14, 10.14, 9.36], "Ga34": [5.03, 1.58, 9.91], "Ga35": [7.18, 8.64, 9.05], "O43": [8.47, 4.57, 5.07], "O44": [10.04, 1.39, 10.0], "O46": [4.31, 8.7, 7.55], "O47": [9.49, 6.05, 0.6], "O53": [8.35, 7.16, 8.84], "O55": [1.03, 10.05, 9.31], "O57": [6.73, 2.45, 10.02], "O58": [6.32, 0.52, 2.82], "O59": [5.97, 6.38, 5.22], "O62": [7.75, 8.63, 3.77], "O64": [8.24, 10.05, 9.67], "O71": [4.43, 3.34, 9.55], "O73": [3.04, 8.64, 10.79], "O76": [5.76, 0.63, 8.44], "O80": [7.78, 4.39, 8.26], "O81": [5.48, 10.07, 0.81], "O88": [9.03, 7.09, 5.5], "O90": [5.87, 7.69, 9.75], "O98": [10.34, 8.89, 0.43], "O99": [4.95, 5.25, 8.07], "O101": [7.77, 1.71, 4.81], "O102": [1.48, 8.31, 6.97]}}]}